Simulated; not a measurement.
{"stack_from_the_bottom_up": "Ir(111) | 1 atomic plane of Ta(110) | Ir(111)", "subject": "The electrical resistance and the adhesion of a thin crystalline layer between two conductors, as at the floor of a via in a chip's wiring.", "series": ["Conductors on both sides of 1 atomic plane of Ta(110) (what changes is the conductor, and with it the match of the lattices)", "Films of Ta(110) between two crystals of Ir(111) (what changes is the film's thickness)"], "method": {"structure": "Plane-wave PAW r²SCAN in our DFT code, at 0 K, with a smooth cutoff centred on 570 eV and no spin–orbit coupling. The slab has 65 atoms and 38 Å², with vacuum beyond it and a dipole correction. Its crystals share one plane lattice, at which each bulk was relaxed along the normal. Each lead's outer planes keep that bulk's spacing, and the upper ones move as one block. The rest was relaxed with 20 k-points in the plane and 0.2 eV of Gaussian smearing, without spin.", "search": "The learned potentials PET-MAD-XS and PET-MAD proposed forms, in 360 relaxations and short anneals. Those varied each crystal's translation and twin, and the number of each lead's atoms at its face (by whole formula units), which come from or go to its bulk. 2 of 2 independent searches ended within 0.01 J/m² of PET-MAD's lowest. r²SCAN relaxed 4 forms, and the lowest that kept both leads' crystals whole is given, whose start PET-MAD had put 0.01 J/m² over its own. The faces, their terminations and orientation, and the repeat were chosen, and not searched. The interfaces were kept sharp, so mixing and reaction weren't tried.", "resistance": "Landauer transmission at zero bias between two semi-infinite perfect crystals, from plane-wave PAW DFT in our DFT code, in r²SCAN, PBEsol, LAK (the meta-GGA of Lebeda, Aschebrock and Kümmel) and PBEsol+SOC (with spin–orbit coupling), all on one structure. The junction's potential comes from a slab of 125 atoms, with about 15 Å or more of each crystal, k-points that span 38 Å or more, a Gaussian smearing of 0.1 eV and no search for lower electronic states. Each crystal's potential comes from a bulk run of its own. The plane waves fade out smoothly around 570 eV in r²SCAN, 330 eV in PBEsol, 570 eV in LAK and 330 eV in PBEsol+SOC. The conductance per area, G, is averaged over the electrons' energies at 300 K, with the atoms at rest, and is summed over 128 inequivalent k-points in r²SCAN, on a fixed mesh of 18×14. With G₁ and G₂ the perfect crystals' ballistic conductances, the specific resistance is 1/G − (1/G₁ + 1/G₂)/2, a formula that takes the arriving electrons' directions to be randomised. 1 fΩ m² is 10⁻¹⁵ Ω m².", "adhesion": "The work of adhesion parts two materials. A bare lead is left with a perfect, pure face, for which any atoms come from or go to its bulk, and a film stays on its other side. The stack has the same layers from both ends, so only its upper side was parted. Each half keeps the stack's plane lattice, and was shaken and relaxed by r²SCAN, with no search for reconstructions. The energies are single points with 42 k-points and 0.15 eV of smearing, extrapolated to none, each with a search for lower electronic states, which tries other magnetic orders in r²SCAN only. PBEsol and RPBE use r²SCAN's structures, scaled evenly to their own mean volume of the two leads."}, "checks_and_errors": {"resistance": "This method missed its lab check. On sharp joins of 27 pairs of elemental metals, the main method differed from the resistances measured in cold, mostly sputtered multilayers by a factor of 1.8 on average, with 16 too high, and several off by over threefold. A magnet counted by a quarter of the sum of its two spins' resistances. Without the 4 pairs that mix most in those samples the mean factor was 1.6. Where two pairs' measurements differ by over 75%, it ordered them rightly 83% of the time. Through a layer of h-BN it was many orders of magnitude under the one measurement, whose transferred sheet may not have been in clean contact. We found no usable measurement for a conducting liner, a residue or a compound's join. As a second code, SIESTA with TBtrans repeated 88 of our smaller junctions in PBEsol, on the same structures and by the same formula. Of those, 53 had a liner or residue, and 81 were drawn at random. It gave no result on 2 more. It hadn't finished 2 more. Our DFT code's whole resistance differed from SIESTA's by a median 1.9%, and by at most 17%.", "adhesion": "Works of adhesion missed our lab check, on 12 similar pairs, nearly all with Cu. Clean cells at 0 K differed from the measurements, most of which were made hot, by 99% of their size on average (10 too high).", "our_tests_of_these_stacks": "In 12 stacks, longer leads with refined k-points moved the resistance by under 4%, but by 9% through graphene. In eight, denser k-points moved the work by under 1%. Relaxing 4 Å more of each lead moved the work by up to 3%, and the resistance by up to 4% in six joins and by 5, 9 and 21% through three crystalline films. In 11 such stacks drawn at random, a search of twice the effort from another seed found a form over 0.01 J/m² lower once, by 0.08 J/m². The match matters more: Mo(001) | TiN(001) | Mo(001) had about three times the resistance and twice the adhesion with Mo[100] along TiN[110], atom for atom, as with their cube axes aligned, at 8:9 cells.", "limits": "The film has no vacancies or grain boundaries, and its atoms are at rest, so it lacks a real film's own resistivity, and its resistance needn't rise with its thickness. A real liner is often amorphous, off its formula or oxidised. A small repeat has no widely spaced misfit dislocations, and fixes the crystals' orientation and strain."}, "layers_in_r²SCAN": {"lower Ir": {"crystal": "fcc", "surface_cells": 6, "principal_strains_in_the_plane_percent": [0.4, -0.3], "strain_along_the_normal_percent": 0.0}, "Ta": {"crystal": "bcc", "surface_cells": 5, "principal_strains_in_the_plane_percent": [0.5, -0.9], "height_from_its_lowest_atom_to_its_highest_A": 0.08, "mean_and_largest_distance_of_an_atom_from_its_crystal's_site_A": [0.21, 0.31], "least_angle_between_its_closest_rows_and_those_of_the_crystal_below_deg": 19}, "upper Ir": {"crystal": "fcc", "surface_cells": 6, "principal_strains_in_the_plane_percent": [0.4, -0.3], "strain_along_the_normal_percent": 0.0, "least_angle_between_its_closest_rows_and_those_of_the_crystal_below_deg": 19, "orientation": "the lower lead's"}, "atoms_added_to_the_lower_and_the_upper_lead's_perfect_face": [0, 0]}, "resistance": {"by_method": {"r²SCAN": {"specific_resistance_fOhm_m2": 0.995, "conductance_per_fOhm_m2": 0.6567, "perfect_crystal's_ballistic_conductance_per_fOhm_m2": 1.9, "percent_of_channels_reflected": 65.4, "change_in_the_resistance_on_every_other_k_point_percent": -0.5}, "PBEsol": {"specific_resistance_fOhm_m2": 0.947, "conductance_per_fOhm_m2": 0.6809, "perfect_crystal's_ballistic_conductance_per_fOhm_m2": 1.92, "percent_of_channels_reflected": 64.5, "change_in_the_resistance_on_every_other_k_point_percent": -0.2}, "LAK": {"specific_resistance_fOhm_m2": 1.05, "conductance_per_fOhm_m2": 0.6285, "perfect_crystal's_ballistic_conductance_per_fOhm_m2": 1.86, "percent_of_channels_reflected": 66.2, "change_in_the_resistance_on_every_other_k_point_percent": -0.5}, "PBEsol+SOC": {"specific_resistance_fOhm_m2": 1.02, "conductance_per_fOhm_m2": 0.6371, "perfect_crystal's_ballistic_conductance_per_fOhm_m2": 1.8, "percent_of_channels_reflected": 64.7, "change_in_the_resistance_on_every_other_k_point_percent": -0.2}}, "range_across_methods_as_percent_of_their_mean": 10.6, "what_it_adds_to_a_via_of_10_by_10_nm_in_r²SCAN_ohm": 9.95}, "adhesion": {"Ta | upper Ir": {"work_of_adhesion_J_m2": {"r²SCAN": 5.97, "PBEsol": 6.13, "RPBE": 5.14}, "work_functions_of_the_parted_faces_in_r²SCAN_eV": {"lower half": 4.52, "upper half": 5.56}}}, "with_copper_for_comparison": {"Cu(111) | 1 atomic plane of Ta(110) | Cu(111)": {"specific_resistance_fOhm_m2": {"r²SCAN": 0.983, "PBEsol": 0.976, "LAK": 0.995}, "work_of_adhesion_J_m2": {"r²SCAN": 3.96, "PBEsol": 4.15, "RPBE": 3.23}}}, "bonds_and_charges_in_r²SCAN": {"lower Ir | Ta": {"spacing_of_the_two_first_layers_A": 2.28, "their_ranges_of_heights_A": [0.23, 0.08], "pairs_of_the_two_materials": {"Ir-Ta": {"shortest_A": 2.54, "within_3.43_A": {"per_nm2": 41.6, "mean_A": 2.84}}}, "atoms_at_the_interface": {"lower Ir": {"Ir": {"atoms": 6, "mean_bader_charge_e": -0.44}}, "Ta": {"Ta": {"atoms": 5, "mean_bader_charge_e": 1.06}}}}, "Ta | upper Ir": {"spacing_of_the_two_first_layers_A": 2.28, "their_ranges_of_heights_A": [0.08, 0.23], "pairs_of_the_two_materials": {"Ta-Ir": {"shortest_A": 2.54, "within_3.43_A": {"per_nm2": 41.6, "mean_A": 2.84}}}, "atoms_at_the_interface": {"Ta": {"Ta": {"atoms": 5, "mean_bader_charge_e": 1.06}}, "upper Ir": {"Ir": {"atoms": 6, "mean_bader_charge_e": -0.44}}}}, "the leads' deeper relaxed planes": {"lower Ir": {"Ir": {"atoms": 12, "mean_bader_charge_e": 0.0}}, "upper Ir": {"Ir": {"atoms": 12, "mean_bader_charge_e": 0.0}}}, "net_bader_charge_e_per_nm2": {"lower Ir": -6.9, "Ta": 13.8, "upper Ir": -6.9}}, "structure": {"about": "The relaxed slab. Its first 12 atoms and its next 12 are perfect crystal, which the lower and the upper lead continue.", "cell_A": [[5.4519, 0.0, 0.0], [1.4045, 7.0578, 0.0], [0.0, 0.0, 36.0]], "atoms_A": [["Ir", 5.461, 3.131, 8.719], ["Ir", 4.112, 5.484, 8.719], ["Ir", 1.358, 0.779, 8.719], ["Ir", 2.735, 3.131, 8.719], ["Ir", 1.386, 5.484, 8.719], ["Ir", 4.084, 0.779, 8.719], ["Ir", 4.1, 3.914, 6.5], ["Ir", 2.751, 6.267, 6.5], ["Ir", 5.45, 1.562, 6.5], ["Ir", 1.374, 3.914, 6.5], ["Ir", 5.477, 6.267, 6.5], ["Ir", 2.724, 1.562, 6.5], ["Ir", 1.445, 0.691, 26.648], ["Ir", 5.548, 3.043, 26.648], ["Ir", 4.199, 5.396, 26.648], ["Ir", 4.171, 0.691, 26.648], ["Ir", 2.822, 3.043, 26.648], ["Ir", 1.473, 5.396, 26.648], ["Ir", 4.21, 6.966, 28.867], ["Ir", 1.457, 2.261, 28.867], ["Ir", 5.56, 4.613, 28.867], ["Ir", 1.484, 6.966, 28.867], ["Ir", 4.183, 2.261, 28.867], ["Ir", 2.834, 4.613, 28.867], ["Ir", 4.074, 0.736, 15.397], ["Ir", 2.826, 3.116, 15.433], ["Ir", 1.402, 5.434, 15.33], ["Ir", 1.291, 0.801, 15.561], ["Ir", 5.473, 3.169, 15.375], ["Ir", 4.113, 5.571, 15.339], ["Ir", 2.726, 1.555, 13.167], ["Ir", 1.408, 3.881, 13.106], ["Ir", 5.501, 6.263, 13.121], ["Ir", 5.447, 1.587, 13.127], ["Ir", 4.112, 3.942, 13.132], ["Ir", 2.735, 6.291, 13.135], ["Ir", 1.369, 2.337, 10.912], ["Ir", 5.481, 4.698, 10.917], ["Ir", 4.126, 7.05, 10.913], ["Ir", 4.088, 2.348, 10.919], ["Ir", 2.75, 4.707, 10.915], ["Ir", 5.445, 0.004, 10.914], ["Ta", 4.231, 4.536, 17.668], ["Ta", 1.599, 3.527, 17.642], ["Ta", 4.816, 1.911, 17.684], ["Ta", 2.581, 0.295, 17.725], ["Ta", 1.354, 6.344, 17.699], ["Ir", 2.889, 3.021, 19.807], ["Ir", 1.472, 5.309, 20.028], ["Ir", 4.16, 0.654, 19.993], ["Ir", 5.558, 3.086, 19.97], ["Ir", 4.182, 5.447, 20.038], ["Ir", 1.355, 0.707, 19.935], ["Ir", 4.185, 2.236, 22.24], ["Ir", 2.85, 4.589, 22.233], ["Ir", 1.473, 6.939, 22.236], ["Ir", 1.455, 2.267, 22.2], ["Ir", 5.535, 4.618, 22.247], ["Ir", 4.177, 6.999, 22.262], ["Ir", 5.544, 1.475, 24.449], ["Ir", 4.188, 3.819, 24.453], ["Ir", 2.835, 6.173, 24.452], ["Ir", 2.812, 1.486, 24.455], ["Ir", 1.459, 3.83, 24.454], ["Ir", 5.556, 6.183, 24.45]]}, "run_times": ["r²SCAN relaxation of a bulk crystal, in our DFT code, 2 runs (1 atoms): 6 to 7 s each on 8 vCPUs (AMD EPYC).", "r²SCAN relaxation of the bulk crystals on their common plane lattice, in our DFT code (1 atoms): 123 s on 8 vCPUs (AMD EPYC).", "search for the stack's forms with the learned potentials PET-MAD-XS and PET-MAD, 2 runs (65 atoms): 236 to 248 s each on 16 vCPUs (Intel Xeon).", "r²SCAN relaxation of the stack, in our DFT code, 4 runs (65 atoms): 305 to 1,076 s each on 16 vCPUs (AMD EPYC, Intel Xeon).", "r²SCAN single point, in our DFT code, 3 runs (30 to 65 atoms): 1,148 to 5,170 s each on 16 vCPUs (Intel Xeon).", "r²SCAN relaxation of one of the parted halves, in our DFT code, 2 runs (30 to 35 atoms): 180 to 341 s each on 16 vCPUs (Intel Xeon).", "PBEsol relaxation of a bulk crystal, in our DFT code (1 atoms): 5 s on 8 vCPUs (AMD EPYC).", "PBEsol single point, in our DFT code, 3 runs (30 to 65 atoms): 176 to 1,075 s each on 16 vCPUs (AMD EPYC, Intel Xeon).", "RPBE relaxation of a bulk crystal, in our DFT code (1 atoms): 5 s on 8 vCPUs (AMD EPYC).", "RPBE single point, in our DFT code, 3 runs (30 to 65 atoms): 362 to 1,694 s each on 16 vCPUs (AMD EPYC, Intel Xeon).", "r²SCAN transmission in our DFT code (125 atoms): 73 s on one H100.", "PBEsol transmission in our DFT code (125 atoms): 48 s on one H100.", "LAK transmission in our DFT code (125 atoms): 74 s on one H100.", "PBEsol+SOC transmission in our DFT code (125 atoms): 230 s on one H100."]}